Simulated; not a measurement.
{"formula": "ScPd2Sn", "space_group": "Fm-3m", "property": "pair of antisites", "of": {"defect": "Pd and Sc on each other's sites", "charge": 0}, "method": {"name": "r²SCAN supercell, relaxed in a fixed cell", "program": "dft", "known_error": "It wasn't checked against measurement; in our tests larger cells changed it by up to 0.52 eV, and may change it by more where the two atoms aren't neighbours or leave their sites."}, "notes": ["Two nearby atoms of unlike elements, from among Pd, Sc and Sn, were exchanged in a supercell of 64 atoms that repeats every 11.3 Å, and all atoms were relaxed in the fixed cell.", "The values leave out spin–orbit coupling."], "structure": {"cell": {"a": 6.539}, "sites": [["Sc", "4a", 0, 0, 0], ["Pd", "8c", 0.25, 0.25, 0.25], ["Sn", "4b", 0.5, 0.5, 0.5]], "relaxed_in": "r²SCAN", "starting_structure": "a measured one from the Crystallography Open Database"}, "values": {"energy_to_exchange_two_nearby_atoms_eV": 1.84}, "ground_state": {"method": "r²SCAN", "program": "dft", "energy_above_hull_meV_per_atom": 0, "magnetic_order": "none"}, "notes_on_the_results": {"notes": ["The cheapest pair is Pd–Sc (2.83 Å), whose exchange takes 1.84 eV.", "The mean distance to the atoms that were nearest to each site goes from 2.83 to 3.01 Å with Sc on Pd's site (3 Sc, 1 Pd and 4 Sn, which end at 2.60 to 3.31 Å) and from 2.83 to 2.84 Å with Pd on Sc's site (1 Sc and 7 Pd, which end at 2.60 to 2.93 Å). Those atoms are each site's nearest before the swap, and needn't be so afterwards. The distances that shorten by 0.4 Å or more, to under 3.6 Å, are 3 Pd–Sc from 3.27 to 2.77 Å and 3 Pd–Sn from 3.27 to 2.86 Å. One Sc atom moves by 0.8 Å.", "One Pd lies 5.4 Å away, about as far as the supercell reaches, yet its bond to one Pd, which is 4.6 Å from the defect, goes from 3.27 to 3.38 Å. So the distortion may be that of the defect and its copies together, and a lone one's may differ. A learned potential (PET-OMat) gave DFT its first guesses, and found no other low minimum by pushing the atoms around this pair, leaving aside any in which it goes back. Also relaxed: Pd–Sn (2.83 Å), 0.27 eV higher; Sc–Sn (3.27 Å), 0.30 eV higher. That comparison is only on the relaxation's coarser k-points."]}, "run_times": {"this_property": ["The learned potential PET-OMat, relaxations of a supercell with an antisite pair (64 atoms, 3 defect positions): 25 s on 16 vCPUs (Intel Xeon).", "r²SCAN relaxation in a fixed cell, 4 runs (64 atoms, 3×3×3 k-mesh): from 46 s (4 steps) to 84 s (5 steps) on 16 vCPUs (AMD EPYC), summing to 4.3 min.", "r²SCAN single point, 7 runs (64 atoms): from 66 s (3×3×3 k-mesh, spin-polarised) to 1.9 min (5×5×5 k-mesh) on 16 vCPUs (AMD EPYC), summing to 9.5 min.", "r²SCAN single point, 2 runs (4 atoms): 2 s (432 k-points) and 7 s (2,000 k-points) on 4 vCPUs (Intel Xeon).", "Together these used 3.8 vCPU-hours.", "Its runs, timed or not, include those on the perfect crystal."]}}